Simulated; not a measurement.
{"formula": "La3CoIn", "space_group": "C2/m", "property": "optical response and colour of a metal", "method": {"name": "r²SCAN", "program": "dft", "known_error": "In our tests on 21 metals, its reflectance near 633 nm missed the measured one by 4 percentage points in the median, but by 19 to 28 in copper, TiN and AuAl₂, and in an earlier test by 38 in VN."}, "notes": ["The spectrum is that of independent particles, without local fields or spin–orbit coupling. The free electrons' damping isn't calculated, but taken as 0.1 eV. The transitions between bands are smeared by 0.1 eV, and their lifetimes, which would smooth peaks and dips, are left out.", "A reflectance is a flat surface's at normal incidence, and the colour is that of its mirror reflection in daylight. They and ε are means over polarisations. The film is free-standing and has that mean ε, and the sunlight is AM1.5G. The sphere is far smaller than the wavelength, and a value for a range is a mean over photon energy.", "r²SCAN misplaces the f levels of La, so the transitions from or to them are unreliable.", "The lowest plasmon is taken as the first energy at which ε₁ rises through zero with an ε₂ under 2, or under 5 if that zero is sharp. The strongest peak of energy loss can lie far higher. Over 8 eV ε₁ often grazes zero, so the plasmon can be many eV wide, and another zero could have counted. Its energy hasn't been tested against measurement.", "The remaining notes are on the crystal's structure and ground state.", "r²SCAN puts the magnetic metals Cr, Fe and Co too low in energy beside many of their compounds, so one that has been made can seem unstable, most of all where that element is among its competing phases."], "caution": "The crystal's structure or ground state is in some doubt; see the notes after the results.", "structure": {"cell": {"a": 12.322, "b": 5.672, "c": 9.468, "beta": 114.45}, "sites": [["La", "4i", 0.0878, 0, 0.2244], ["La", "4i", 0.1635, 0, 0.656], ["La", "4i", 0.3675, 0, 0.0929], ["Co", "4i", 0.126, 0, 0.9343], ["In", "4i", 0.3991, 0, 0.5445]], "relaxed_in": "r²SCAN", "starting_structure": "a calculated one from the Alexandria database"}, "values": {"unscreened_plasma_energy_of_free_electrons_eV": 2.5, "least_unscreened_plasma_energy_over_polarisations_eV": 2.29, "polarisation_of_plasmon_and_onset": "in the direction in which the crystal conducts best", "lowest_plasmon_eV": 10.63, "interband_onset_eV": null, "reflectance_percent": {"450 nm": 57, "550 nm": 58, "633 nm": 58, "650 nm": 58}, "permittivity_at_633_nm": {"ε1": -2.2, "ε2": 24}, "interband_ε2": {"0.5 eV": 64, "0.75 eV": 37, "1 eV": 34, "1.25 eV": 29, "1.5 eV": 28, "2 eV": 23, "3 eV": 12, "5 eV": 5.2}, "plasmonic_quality_−ε1/ε2_at_633_nm": 0.09, "colour_CIELAB": {"L*": 81, "a*": -1, "b*": 1, "C*": 2}, "sunlight_absorbed_by_an_opaque_piece_percent": 41, "daylight_through_a_10_nm_film_percent": 21, "width_of_hyperbolic_range_eV": 0.0, "absorption_of_a_small_sphere_in_water_um2_per_um3": {"400 to 700 nm": 16, "700 to 1350 nm": 4.8}, "mean_interband_ε2_from_800_to_2500_nm": 36}, "ground_state": {"method": "r²SCAN", "program": "dft", "energy_above_hull_meV_per_atom": 93, "magnetic_order": "none"}, "notes_on_the_results": {"notes": ["The free electrons' plasma energy is 2.50 eV (2.8 along b, 2.3 along c and 2.3 perpendicular to the bc plane). The plasmon is given for light polarised in the direction in which the crystal conducts best. With the transitions between bands, the lowest plasmon lies at 10.63 eV, where that polarisation's ε₁ rises through zero and ε₂, with the free electrons' part, is 0.59.", "For light polarised in the direction in which the crystal conducts best, the ε₂ of the transitions between bands is already over 1 at 0.3 eV, the lowest energy that is looked at, so no onset is given. A clear window, in which it stays under 1 just above the plasmon, is looked for only where the plasmon lies under 5 eV.", "At 633 nm, depending on the polarisation, the reflectance runs from 55 to 61%, a contrast of 6 points.", "The absorption of a small sphere of it in water has no strong, clear peak between 0.5 and 5 eV, but rises to 104 μm² per μm³ by 5 eV. The sphere's plasmon needs ε₁ near −3.5 and a small ε₂.", "From 0.59 eV to 1.90 eV, ε₁ is negative for one polarisation and positive for another. But to count as hyperbolic it has to be larger in size than ε₂ in both, and no such range is 0.05 eV wide. Within that stretch it comes nearest at 0.78 eV, where ε is −12 + 38i along b and 11 + 36i nearly perpendicular to the bc plane.", "The remaining notes are on the crystal's structure and ground state.", "Another structure of this formula, one built by analogy with a form of La₃CoTl, in space group P6_3/mmc, lies 92 meV per atom below the crystal."]}, "run_times": {"this_property": ["r²SCAN single point with independent-particle optics (10 atoms, 240 k-points, 229 bands, k·p interpolation between the k-points): 2.2 min on 16 vCPUs (Intel Xeon)."]}}